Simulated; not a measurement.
{"formula": "Zn2GeSiAs4", "space_group": "I-42m", "property": "lattice thermal conductivity", "of": {"temperature_K": 600}, "method": {"name": "the phonons' Boltzmann equation with three-phonon, four-phonon and isotope scattering but none by electrons, and wave-like tunnelling between branches, on forces from r²SCAN", "program": "The DFT code, phono3py 4.13 and FourPhonon 1.3, with our own scripts for the force constants", "known_error": "In our test of r²SCAN near 300 K on 44 crystals that are bonded in three dimensions, it lay typically 13% above single crystals' measured values and 50% above polycrystals', and one in ten was off by a factor of 2. None of those was a metal or a magnet, or held hydrogen."}, "notes": ["Ge and Si are ordered here on sites with like surroundings, over which a real sample may mix them at random. The conductivity is the ordered model's. Scattering by disorder is left out, so the disordered alloy's may be several times lower, above all where it mixes unlike masses.", "The conductivity is a mean over directions, for the perfect lattice as it is at 0 K, whether or not that survives to this temperature.", "The force constants were fitted to the forces in 140 randomly displaced supercells, without the long-range forces of Born charges, which need a gap.", "In r²SCAN the crystal has no gap, or one of under 0.1 eV. Heat that electrons carry, which is most of a good metal's, is left out, and so is their scattering of phonons. In our test, InAs, InSb and black phosphorus, whose calculated gaps are under 0.1 eV, came within 13% of their measured conductivities. Cu, TiC and θ-TaN came within 15% of the lattice's part in published calculations that have that scattering, but W was 4 times as high. Al was about 2 to 3.5 times as high as published even without it. TiN, HfN, TaC and NbC, which were checked for their high values, were 4 to 9 times as high as published lattice parts.", "The strongest bonds set the cubic forces' share, which says little of a loosely held atom.", "The carriers' medians are weighted by the heat that each mode carries, and that of the free path needn't be the product of the other two. These medians follow whichever modes still carry the heat, so more scattering can raise them.", "Branches are counted from the lowest at each wavevector.", "The phonons' mesh has 1,210 wavevectors, and a listed mode's share of the heat is that of all its equivalent wavevectors together. The modes nearest Γ also stand for the longer waves that the mesh misses, so their shares, and those of the lowest frequencies, depend on the mesh. The four-phonon rates are sampled at random, so the lifetime and share of a mode that is scattered mostly that way can be far off.", "Tunnelling between branches is in the conductivity, and is left out of the shares of the heat and of the medians.", "The grains' walls are taken to scatter every phonon. The values by axis within one grain have the bulk crystal's tunnelling.", "The heat capacity and the diffusivity too are the vibrations' alone.", "The supercells' electrons are smeared by 0.2 eV, which weakens any anomaly that comes from the Fermi surface.", "Wavevectors q are in the reciprocal axes of the conventional cell."], "caution": "The crystal's structure or ground state is in some doubt; see the notes after the results.", "values": {"conductivity_W_per_m_K": 10, "conductivity_by_axis_W_per_m_K": {"a": 11, "b": 11, "c": 8.4}, "isotopically_pure_conductivity_W_per_m_K": 10, "conductivity_in_100_nm_grains_W_per_m_K": 5.2, "conductivity_by_axis_within_one_100_nm_grain_W_per_m_K": {"a": 5.7, "b": 5.7, "c": 4.2}, "frequency_below_which_heat_is_carried_in_100_nm_grains_cm-1": {"50%": 67, "90%": 149}, "percent_of_heat_by_the_lowest_three_branches_in_100_nm_grains": 61, "lattice_thermal_diffusivity_mm2_per_s": 5.5, "isochoric_heat_capacity_MJ_per_m3_K": 1.85, "heat_carriers": {"median_free_path_nm": 100, "median_speed_km_per_s": 2.6, "median_lifetime_ps": 37, "percent_of_heat_capacity_that_carries_half_the_heat": 0.96}, "frequency_below_which_heat_is_carried_cm-1": {"50%": 50, "90%": 108}, "percent_of_heat_by_frequency_cm-1": {"0 to 20": 12, "20 to 40": 25, "40 to 60": 27, "60 to 80": 16, "80 to 100": 8, "100 to 120": 5, "120 to 140": 2, "140 to 160": 2, "over 160": 4}, "percent_of_heat_by_branch": {"1": 28, "2": 26, "3": 25, "4": 2, "5": 2, "6": 3, "7 to 24": 14}, "modes_that_carry_the_most_heat": [{"branch": 3, "at": "q = (1/11, 0, 0)", "equivalent_wavevectors": 4, "frequency_cm-1": 26, "speed_km_per_s": 4.7, "lifetime_ps": 180, "percent_of_heat": 5.7}, {"branch": 1, "at": "q = (1/11, 0, 1/5)", "equivalent_wavevectors": 8, "frequency_cm-1": 19, "speed_km_per_s": 2.4, "lifetime_ps": 240, "percent_of_heat": 3.4}, {"branch": 3, "at": "q = (1/11, 0, 1/5)", "equivalent_wavevectors": 8, "frequency_cm-1": 41, "speed_km_per_s": 4.9, "lifetime_ps": 55, "percent_of_heat": 3.4}, {"branch": 2, "at": "q = (1/11, 0, 0)", "equivalent_wavevectors": 4, "frequency_cm-1": 18, "speed_km_per_s": 3.2, "lifetime_ps": 210, "percent_of_heat": 3.1}, {"branch": 3, "at": "q = (1/11, 1/11, 0)", "equivalent_wavevectors": 4, "frequency_cm-1": 40, "speed_km_per_s": 5.0, "lifetime_ps": 80, "percent_of_heat": 2.4}, {"branch": 3, "at": "q = (1/11, 1/11, 1/5)", "equivalent_wavevectors": 8, "frequency_cm-1": 52, "speed_km_per_s": 5.2, "lifetime_ps": 37, "percent_of_heat": 2.1}, {"branch": 3, "at": "q = (0, 0, 1/5)", "equivalent_wavevectors": 2, "frequency_cm-1": 29, "speed_km_per_s": 4.8, "lifetime_ps": 110, "percent_of_heat": 2.0}, {"branch": 2, "at": "q = (1/11, 0, 1/5)", "equivalent_wavevectors": 8, "frequency_cm-1": 26, "speed_km_per_s": 3.2, "lifetime_ps": 72, "percent_of_heat": 1.9}], "heat_capacity_weighted_anharmonic_linewidth_percent_of_frequency": 1.5, "cubic_forces_at_classical_thermal_displacements_percent_of_harmonic": 23, "four_phonon_percent_of_heat_carrying_phonons_scattering": 18, "tunnelling_percent_of_conductivity": 2}, "structure": {"cell": {"a": 5.563, "c": 11.353}, "sites": [["Zn", "4d", 0, 0.5, 0.25], ["Ge", "2a", 0, 0, 0], ["Si", "2b", 0, 0, 0.5], ["As", "8i", 0.2434, 0.2434, 0.3743]], "relaxed_in": "r²SCAN", "starting_structure": "a calculated one from the Alexandria database"}, "ground_state": {"method": "r²SCAN", "program": "dft", "energy_above_hull_meV_per_atom": 35, "magnetic_order": "none"}, "notes_on_the_results": {"notes": ["The conductivity would be 24% higher without four-phonon scattering, and 2% lower in the relaxation-time approximation.", "Our own correction for the longest sound waves, which phono3py's mesh samples poorly, gives 12% of the conductivity.", "Tunnelling isn't calculated again for the mean values without four-phonon scattering, with one isotope of each element and in grains, but is held at 0.17 W/(m K).", "By the fitted force constants, the lowest optical mode at Γ is 79 cm⁻¹, moving the atoms mostly perpendicular to c, with 48% of its kinetic energy on As, 29% on Zn and 18% on Ge; and the lowest mode of the waves that double the cell, at q = (1/2, 1/2, 0), is 55 cm⁻¹, moving the atoms mostly perpendicular to c, with 53% of its kinetic energy on Zn and 47% on As.", "A separate calculation of its harmonic spectrum, by frozen waves, found no imaginary mode at its own wavevectors.", "The remaining notes are on the crystal's structure and ground state.", "In r²SCAN, a gap as narrow as this crystal's is often half the real one, or less."]}, "run_times": {"this_property": ["Drawing of randomly displaced supercells: 1 s on 4 vCPUs (Intel Xeon).", "r²SCAN single point, 144 runs: from 15 s (24 atoms, 32 k-points) to 66 s (24 atoms, 75 k-points) on 16 vCPUs, summing to 58 min.", "phono3py and FourPhonon, phonon Boltzmann transport with three-phonon scattering and randomly sampled four-phonon processes, after a fit of force constants to given forces (8 atoms, 1,210 three-phonon q-points): 3.0 min on 16 vCPUs (AMD EPYC).", "Together these used 16 vCPU-hours."]}}